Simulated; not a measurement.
{"formula": "Ca2MnAu4Ga3", "space_group": "P-4m2", "property": "Bader charges", "method": {"name": "r²SCAN, with Bader's analysis of the density", "program": "our DFT code", "known_error": "In our tests on over 100 crystals, our DFT code's and VASP's mean charges of an element differed by 0.01 e in the median, and by about 0.3 e at most, in perchlorates, where our DFT code's match a calculation with all the electrons."}, "notes": ["Sites are numbered by element in the order of the structure's list, and are given only where an element's atoms differ by 0.05 e or more.", "A Bader charge is not an oxidation state: in a salt it's usually smaller, and in an alloy it also counts how the atoms share the space.", "Our own script averages the atoms' charges, and gives any maximum of the density on a bond between two like atoms of a non-metal or metalloid to those atoms.", "Electrons between the atoms, as in an electride, count as an atom's unless the density has a maximum there.", "The values leave out spin–orbit coupling.", "The remaining notes are on the crystal's structure and ground state.", "r²SCAN can give a metal moments that are too large, or that the real one lacks, and can choose the wrong order."], "structure": {"cell": {"a": 4.333, "c": 10.879}, "sites": [["Ca", "2g", 0, 0.5, 0.2562], ["Mn", "1a", 0, 0, 0], ["Au", "1c", 0.5, 0.5, 0.5], ["Au", "1d", 0, 0, 0.5], ["Au", "2g", 0, 0.5, 0.8598], ["Ga", "1b", 0.5, 0.5, 0], ["Ga", "2g", 0, 0.5, 0.6304]], "relaxed_in": "r²SCAN", "starting_structure": "a calculated one from the Alexandria database"}, "values": {"mean_charges_e": {"Ca": 1.46, "Mn": 0.76, "Au": -1.15, "Ga": 0.31}, "charges_of_unlike_sites_e": {"Au1": -0.87, "Au2": -0.85, "Au3": -1.45, "Ga1": 0.23, "Ga2": 0.35}, "mean_basin_volumes_Å3": {"Ca": 14.5, "Mn": 14.8, "Au": 27.4, "Ga": 16.9}}, "ground_state": {"method": "r²SCAN", "program": "our DFT code", "energy_above_hull_meV_per_atom": 42, "magnetic_order": "antiferromagnetic"}, "run_times": {"this_property": ["Our DFT code, r²SCAN single point with Bader charges (20 atoms, 256 k-points, spin-polarised): 99 s on 16 vCPUs (AMD EPYC)."]}}